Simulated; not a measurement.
{"formula": "KNa2Ag3P2", "space_group": "R-3m", "property": "refractive index and optical absorption", "method": {"name": "r²SCAN by independent particles, moved to HSE06's gap, without excitons, local fields, phonons or spin–orbit coupling", "program": "dft", "known_error": "In our tests on 54 crystals with direct gaps over 1.2 eV, it missed the refractive index measured below the gap by 3% on average, while Abbe numbers were about a quarter too high, and absorption near the edge was often only half the measured."}, "notes": ["The onsets share the error of HSE06's gap. In our tests on 80 compounds of Cu or Ag, HSE06 missed the measured gap by 0.35 eV on average, and was usually too narrow.", "Coordinates of k are in the reciprocal axes of the conventional cell."], "caution": "Some of these results are doubtful; see the notes after them.", "values": {"refractive_index_at_long_wavelengths": 3.04, "electronic_permittivity": 9.25, "refractive_index_at_589_nm": 3.61, "refractive_index_at_589_nm_by_polarisation": {"across c": 3.83, "along c": 3.28}, "birefringence_at_long_wavelengths": 0.39, "birefringence_at_589_nm": 0.553, "abbe_number": null, "onset_of_direct_absorption_at_1_per_μm_eV": 1.25, "onset_above_band_gap_eV": 0.11, "onset_of_direct_absorption_at_10_per_μm_eV": 1.92, "direct_absorption_at_589_nm_per_μm": 23, "efficiency_of_an_ideal_solar_cell_0.5_μm_thick_by_direct_absorption_percent": 29.1}, "structure": {"cell": {"a": 5.671, "c": 19.927}, "sites": [["K", "3a", 0, 0, 0], ["Na", "6c", 0, 0, 0.4057], ["Ag", "9d", 0.5, 0, 0.5], ["P", "6c", 0, 0, 0.2587]], "relaxed_in": "r²SCAN", "starting_structure": "a calculated one, made by putting other elements into a structure from the Materials Project or the Crystallography Open Database and relaxing it with the learned potential PET-OMat"}, "ground_state": {"method": "r²SCAN", "program": "dft", "energy_above_hull_meV_per_atom": 0, "magnetic_order": "none"}, "notes_on_the_results": {"notes": ["Every transition is moved up by 0.30 eV, which makes the least direct gap 1.24 eV, as in HSE06. The band gap in HSE06 is 1.14 eV, and without phonons nothing is absorbed between the two.", "The transition across r²SCAN's least direct gap, at the zone-boundary point k = (0, 0, 1.5), is allowed: its Kane energy 2|p|²/m is 3.81 eV, as a mean over polarisations (5.7 across c and 0.00 along c). That is summed over the 2 transitions within about 0.03 eV of the lowest.", "Some polarisation reaches 1 per μm at 1.24 eV, and at 2.26 eV all of them do, a spread of 1.02 eV. By axis, it is first reached at 1.24 eV across c and 2.26 eV along c.", "Up to 8 eV, the mean ε₂, smoothed by 0.1 eV, has peaks of 11 at 2.6 eV, 13 at 3.0 eV and 13 at 3.9 eV.", "Light of 589 nm lies above the direct gap, so the index there is the real part of a complex one, which we haven't tested and which can change fast with the wavelength. The mean index rises by 0.0063 from 656 to 486 nm, for an Abbe number of 410.2, which doesn't count, since the crystal absorbs at or near those wavelengths.", "Sunlight (AM1.5G) offers 43.1 mA/cm² above the band gap of 1.14 eV, of which a film 500 nm thick on a mirror, with no reflection at its front, absorbs 37.6 by direct transitions. With only the radiative loss of a perfect absorber with that gap, a film's efficiency would be 29.1%.", "The remaining notes are on the crystal's structure and ground state.", "At its size, the gap in r²SCAN is typically 20 to 40% too narrow, by our tests, and can be under half the real one."]}, "run_times": {"this_property": ["HSE06 single point with band energies (8 atoms, 108 k-points, bands at 3 k-points): 19 s on 16 vCPUs (AMD EPYC).", "r²SCAN single point with independent-particle optics (8 atoms, 196 k-points, 82 bands, k·p interpolation between the k-points): 24 s on 4 vCPUs (Intel Xeon).", "r²SCAN single point with independent-particle optics (8 atoms, 196 k-points, 1 k-point for the optics, 13 empty bands): 22 s on 4 vCPUs (Intel Xeon).", "Together these used 8.1 vCPU-minutes."]}}